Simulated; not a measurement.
{"material": "amorphous Zr₃₁Cu₂₇Mo₂₆N₁₆", "nominal_atomic_percent": {"Cu": 27.0, "Mo": 26.0, "N": 16.0, "Zr": 31.0}, "how_its_cells_were_made": "The learned potential PET-MAD-S 1.6 cooled 6 melts of about 100 atoms (starting temperature 3200 to 3800 K) at 70 to 83 K/ps, with its pressure corrected to DFT's, to 45% of their starting temperature, and then to 300 K in a few ps. VASP, in r²SCAN at one k-point, without spin, then relaxed each glass's atoms and volume at 0 K. Springs keep nitrogen atoms from pairing while a cell is hot, so a real melt might lose that nitrogen as gas. So fast a quench leaves more disorder than a real glass has, and the composition may really crystallise or unmix.", "cell": "Number 3 of 6. One cell's values scatter about the glass's.", "atoms_in_the_cell": {"Cu": 26, "Mo": 25, "N": 16, "Zr": 30}, "structure": {"method": "A learned potential's quench, relaxed in r²SCAN by VASP.", "cubic_cell_side_angstrom": 11.401, "positions_angstrom": {"Cu": [[8.8, 8.23, 5.45], [10.26, 9.69, 6.76], [2.16, 8.37, 9.46], [5.51, 10.77, 1.61], [4.79, 0.92, 3.79], [6.2, 7.2, 0.15], [9.84, 1.09, 2.33], [7.41, 6.12, 2.42], [11.17, 8.7, 9.28], [6.7, 1.51, 5.05], [4.6, 7.41, 9.53], [2.65, 4.4, 2.9], [0.56, 1.06, 1.08], [6.39, 8.56, 2.06], [2.81, 3.57, 7.23], [9.95, 1.33, 11.28], [4.77, 3.27, 2.86], [4.66, 1.55, 1.2], [9.0, 8.0, 8.24], [6.97, 6.55, 9.29], [1.08, 10.08, 7.81], [2.22, 3.93, 9.57], [11.03, 8.49, 4.55], [11.27, 10.56, 11.03], [7.86, 5.59, 0.15], [3.45, 3.01, 4.82]], "Mo": [[9.56, 10.74, 4.38], [1.0, 10.52, 5.22], [0.74, 8.23, 0.31], [8.95, 3.42, 1.22], [11.05, 0.88, 6.63], [2.21, 5.65, 0.33], [7.11, 1.41, 2.52], [6.6, 3.58, 1.2], [7.24, 9.43, 7.04], [6.95, 10.5, 3.98], [8.45, 0.29, 6.42], [6.54, 0.64, 8.06], [5.21, 2.53, 6.78], [5.34, 4.88, 7.66], [2.35, 3.08, 0.6], [7.86, 3.0, 6.99], [0.38, 6.06, 9.93], [5.47, 7.77, 7.25], [11.38, 3.66, 10.82], [2.53, 1.69, 2.71], [5.24, 10.65, 5.97], [9.0, 8.22, 2.88], [0.49, 1.23, 4.0], [9.22, 2.25, 9.07], [6.91, 3.62, 9.24]], "N": [[0.18, 5.51, 3.25], [10.6, 5.42, 6.19], [2.8, 0.36, 9.95], [1.3, 2.05, 7.61], [8.21, 10.21, 10.79], [10.19, 8.54, 1.29], [5.8, 2.9, 10.83], [4.47, 0.67, 7.52], [8.39, 4.27, 5.33], [5.6, 0.02, 9.86], [5.99, 6.06, 6.04], [3.16, 10.46, 5.22], [11.28, 2.63, 5.41], [1.89, 6.5, 6.08], [3.77, 7.55, 4.07], [2.16, 9.08, 1.73]], "Zr": [[6.07, 7.76, 4.6], [1.69, 7.11, 3.09], [2.66, 6.1, 8.21], [2.98, 8.47, 6.05], [9.65, 5.72, 4.19], [9.37, 10.85, 9.07], [4.32, 1.87, 9.63], [10.58, 6.14, 1.25], [11.25, 3.64, 7.63], [0.94, 4.61, 5.13], [9.08, 8.12, 10.88], [0.12, 3.52, 2.3], [3.85, 10.38, 8.73], [6.47, 4.38, 4.57], [2.69, 0.95, 6.34], [9.31, 5.09, 9.59], [4.6, 6.07, 2.37], [3.67, 8.15, 0.47], [4.73, 4.94, 10.72], [2.69, 11.03, 0.47], [0.93, 1.16, 9.47], [3.84, 5.67, 5.37], [3.67, 9.67, 3.32], [0.23, 9.98, 2.39], [6.46, 9.51, 9.96], [7.13, 1.09, 10.97], [9.29, 2.53, 4.51], [8.1, 5.93, 6.78], [8.45, 10.39, 1.46], [11.39, 7.14, 6.9]]}}, "density": {"method": "The volume that VASP's r²SCAN gave after the learned potential's quench.", "known_error": "Against 31 measured amorphous metals it was 3% high on average, and its root-mean-square error in a change was 9%.", "g_per_cm3": 7.86}, "resistivity": {"method": "Calculated by the Kubo–Greenwood formula, in r²SCAN without spin, by our plane-wave PAW DFT code, at 500 eV on a shifted 3×3×3 mesh. The formula's delta function is broadened to a half-width of 0.1 eV at 1/e of its height. The conductivity is averaged over the axes. The structure is VASP's relaxed one, with no thermal motion, so the temperature enters only by the Fermi function. Spin–orbit coupling, localisation beyond the cell, and a real sample's impurities, voids and surfaces are left out.", "known_error": "It narrowly missed our bar on 93 measured amorphous metals with under 40% of Mn, Fe and Co. It was about 10% low on average, and the root-mean-square error of the logarithm was 26% (32% among films), against 53% for one constant. By a split made afterwards, the 71 that are based on transition metals give 21% against 28%, with 83% of clearly different pairs in the right order, where our bar is 85%. All ten that measure over 300 µΩ cm came out at 0.4 to 0.7 of that. Only one of the 93 held nitrogen, and none was a boride or phosphide of an early transition metal.", "at_300_k_microohm_cm": 201.0, "at_other_broadenings_microohm_cm": {"0.05 eV": 211.0, "0.2 eV": 194.0, "0.4 eV": 183.0}, "notes_on_the_results": {"cautions": ["The ten checked alloys that were calculated at over 200 µΩ cm came out at 0.5 to 1.4 of their measured values, and mostly too low."]}}, "density_of_states": {"method": "Our sums over the same levels, in r²SCAN without spin, by our plane-wave PAW DFT code, each broadened by exp(−x²/s²) with s = 0.15 eV, and counting both spins.", "known_error": "It wasn't checked against measurements. A measured Sommerfeld coefficient is larger than the bare one, by the electrons' coupling to vibrations and spins.", "at_the_fermi_level_per_ev_and_atom": 0.59}, "run_times": ["r²SCAN ground state and Kubo–Greenwood sums in our DFT code (97 atoms): 249 s on 16 vCPUs (AMD EPYC)."]}